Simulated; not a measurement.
{"formula": "MgPd12Pt3", "space_group": "P4/mmm", "property": "electric field gradients and quadrupole couplings", "method": {"name": "r²SCAN", "program": "dft", "known_error": "In our tests on 74 crystals, none a known magnet or with a U, 83 quadrupole couplings lay typically 10% from the measured ones, but small ones can be far off, and in four salts with nearly degenerate d orbitals Fe's Mössbauer splittings were mostly 1.6 to 3 times too large."}, "notes": ["Spin–orbit coupling is left out, which can move the gradients at and beside Pt. In our tests it moved some heavy elements' by next to nothing, and Bi's in Bi₂Se₃ by over half.", "The gradients are those of the magnetic state, whose order, uneven filling of the orbitals or slight distortion can give a site a gradient or an asymmetry that the structure's symmetry forbids.", "The remaining notes are on the crystal's structure and ground state.", "The magnetic orders were compared without spin–orbit coupling, which is strong on Pt, and can change which is lowest."], "caution": "Some of these results are doubtful; see the notes after them.", "values": {"sites": null}, "structure": {"cell": {"a": 3.903, "c": 15.789}, "sites": [["Mg", "1a", 0, 0, 0], ["Pd", "1c", 0.5, 0.5, 0], ["Pd", "1d", 0.5, 0.5, 0.5], ["Pd", "2h", 0.5, 0.5, 0.2496], ["Pd", "4i", 0, 0.5, 0.1252], ["Pd", "4i", 0, 0.5, 0.3756], ["Pt", "1b", 0, 0, 0.5], ["Pt", "2g", 0, 0, 0.252]], "relaxed_in": "r²SCAN", "starting_structure": "a calculated one from the Alexandria database"}, "ground_state": {"method": "r²SCAN", "program": "dft", "energy_above_hull_meV_per_atom": 26, "magnetic_order": "ferromagnetic", "kind_of_order_is_decided_in_this_method": false}, "notes_on_the_results": {"notes": ["The gradients are for atoms at rest. Vzz is the tensor's principal value of largest size, in 10²¹ V/m², and η its asymmetry. A site's number counts its element's sites in the structure's order. None is given as a value, since a gradient at Pt didn't settle.", "The gradient at Pt1 didn't settle, since its Vzz of about +0.07 changes by 0.09 on a coarser mesh of k-points.", "At Pt2, Vzz = −2.04 along c and η = 0. A coarser mesh of k-points changes it by 6%.", "By Löwdin's projections, Pt2's d orbitals hold 9.00 electrons, and dxy + dx²−y² − (dxz + dyz)/2 − dz² is −0.03, with z along the axis of Vzz. These counts move charge from anions to cations, so they compare only between sites with like neighbours, and to about 0.03 electron. A positive imbalance makes Vzz more positive, but uneven p orbitals, which aren't counted, often outweigh it.", "Vzz at other sites: Mg −0.02, Pd1 −3.07, Pd2 −2.13, Pd3 −1.65, Pd4 −0.73, Pd5 −1.61.", "At another element's site that isn't called unsure, a coarser mesh of k-points may change the gradient by up to a quarter, or by 0.04 × 10²¹ V/m² where it is small.", "The remaining notes are on the crystal's structure and ground state.", "The magnetic order is undecided, since the lowest states are too close to rank with confidence. DFT often gives a metal weak moments that the real one lacks, so this one's may not be real.", "Spin–orbit coupling takes the ground state's largest spin moment from 0.36 to 0.15 μB."]}, "run_times": {"this_property": ["r²SCAN single point with electric field gradients, 2 runs (16 atoms, spin-polarised, 800 eV cutoff): 76 s (392 k-points) and 98 s (768 k-points) on 16 vCPUs (AMD EPYC).", "r²SCAN single point (16 atoms, 1,152 k-points, spin-polarised): 90 s on 16 vCPUs (AMD EPYC).", "Together these used 70 vCPU-minutes."]}}